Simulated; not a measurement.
{"formula": "Mg2MnVO6", "space_group": "P1", "property": "infrared spectrum", "method": {"name": "r²SCAN+U (U = 1.7 eV on Mn and 1 eV on V), from the harmonic vibrations at Γ and the Born charges, with those charges from Berry phases, and with the electronic permittivity in HSE06", "program": "dft", "known_error": "In our tests of r²SCAN on 200 measured infrared and Raman lines of 41 crystals, half of the frequencies were within 1.6% and nine in ten within 7%, soft ones worst, but no intensity was compared with a measurement; none of those tests was on a magnet."}, "notes": ["In our tests HSE06's electronic permittivity was 5% below the measured one in MnO, and 7 to 25% below PBEsol+U's in four oxides.", "By symmetry, the optical modes are 27A, seen in both Raman and infrared spectra.", "Only a few kinds of bond are examined in naming a mode's motion, so it may also stretch others.", "The lines are at their harmonic, transverse frequencies. Stability away from Γ wasn't calculated. Intensities are areas, averaged over directions and for a mole of the formula as it's written. A relative one has the largest as 100. Only the main shares of the kinetic energy are given.", "The remaining notes are on the crystal's structure and ground state.", "In our tests on oxides, the gap in r²SCAN with a U missed measured ones by 0.5 eV on average, and was about as often too wide as too narrow.", "r²SCAN+U can choose the wrong magnetic order, or give one to a crystal that really has none."], "caution": "Some of these results are doubtful; see the notes after them.", "structure": {"cell": {"a": 4.976, "b": 5.048, "c": 5.34, "alpha": 61.93, "beta": 89.47, "gamma": 61.19}, "sites": [["Mg", "1a", 0, 0, 0], ["Mg", "1a", 0.4945, 0.0168, 0.481], ["Mn", "1a", 0.7825, 0.4374, 0.3543], ["V", "1a", 0.2833, 0.4253, 0.8536], ["O", "1a", 0.0752, 0.5157, 0.1649], ["O", "1a", 0.2091, 0.8578, 0.6983], ["O", "1a", 0.3985, 0.9539, 0.1469], ["O", "1a", 0.5623, 0.2689, 0.6623], ["O", "1a", 0.6871, 0.2479, 0.1703], ["O", "1a", 0.9304, 0.5189, 0.6602]], "relaxed_in": "r²SCAN+U (U = 1.7 eV on Mn and 1 eV on V)", "starting_structure": "a calculated one from the Alexandria database"}, "values": {"infrared_active_lines": 27, "strongest_line_cm-1": 534, "its_intensity_km_per_mol": 1090, "total_intensity_km_per_mol": 12544, "highest_polar_longitudinal_frequency_cm-1": 823, "lines": [{"frequency_cm-1": 207, "symmetry": "A", "relative_intensity": 24, "raman_active": true, "kinetic_energy": "Mn 49%, O 24%"}, {"frequency_cm-1": 231, "symmetry": "A", "relative_intensity": 77, "raman_active": true, "kinetic_energy": "O 63%, V 26%"}, {"frequency_cm-1": 247, "symmetry": "A", "relative_intensity": 22, "raman_active": true, "kinetic_energy": "Mg 48%, O 20%, V 20%"}, {"frequency_cm-1": 259, "symmetry": "A", "relative_intensity": 40, "raman_active": true, "kinetic_energy": "O 79%"}, {"frequency_cm-1": 268, "symmetry": "A", "relative_intensity": 33, "raman_active": true, "kinetic_energy": "O 61%, Mn 22%"}, {"frequency_cm-1": 285, "symmetry": "A", "relative_intensity": 8, "raman_active": true, "kinetic_energy": "Mg 54%, O 20%"}, {"frequency_cm-1": 300, "symmetry": "A", "relative_intensity": 34, "raman_active": true, "kinetic_energy": "Mg 30%, O 29%, Mn 26%"}, {"frequency_cm-1": 304, "symmetry": "A", "relative_intensity": 13, "raman_active": true, "kinetic_energy": "O 69%, Mg 24%"}, {"frequency_cm-1": 314, "symmetry": "A", "relative_intensity": 10, "raman_active": true, "kinetic_energy": "Mg 60%, O 25%, Mn 15%"}, {"frequency_cm-1": 327, "symmetry": "A", "relative_intensity": 63, "raman_active": true, "kinetic_energy": "Mg 45%, O 34%"}, {"frequency_cm-1": 342, "symmetry": "A", "relative_intensity": 45, "raman_active": true, "kinetic_energy": "O 70%, Mg 17%"}, {"frequency_cm-1": 352, "symmetry": "A", "relative_intensity": 11, "raman_active": true, "kinetic_energy": "O 47%, Mg 43%"}, {"frequency_cm-1": 373, "symmetry": "A", "relative_intensity": 31, "raman_active": true, "kinetic_energy": "Mg 42%, O 38%"}, {"frequency_cm-1": 400, "symmetry": "A", "relative_intensity": 50, "raman_active": true, "kinetic_energy": "O 61%, Mg 29%"}, {"frequency_cm-1": 409, "symmetry": "A", "relative_intensity": 27, "raman_active": true, "kinetic_energy": "O 84%"}, {"frequency_cm-1": 431, "symmetry": "A", "relative_intensity": 33, "raman_active": true, "kinetic_energy": "O 54%, Mg 26%, V 19%"}, {"frequency_cm-1": 439, "symmetry": "A", "relative_intensity": 68, "raman_active": true, "kinetic_energy": "O 74%, Mg 20%"}, {"frequency_cm-1": 463, "symmetry": "A", "relative_intensity": 46, "raman_active": true, "kinetic_energy": "O 72%, Mg 19%"}, {"frequency_cm-1": 471, "symmetry": "A", "relative_intensity": 89, "raman_active": true, "kinetic_energy": "O 72%, Mg 17%"}, {"frequency_cm-1": 503, "symmetry": "A", "relative_intensity": 50, "raman_active": true, "kinetic_energy": "O 78%"}, {"frequency_cm-1": 534, "symmetry": "A", "relative_intensity": 100, "raman_active": true, "kinetic_energy": "O 92%"}, {"frequency_cm-1": 556, "symmetry": "A", "relative_intensity": 17, "raman_active": true, "kinetic_energy": "O 87%"}, {"frequency_cm-1": 567, "symmetry": "A", "relative_intensity": 54, "raman_active": true, "kinetic_energy": "O 77%", "motion": "stretches V–O"}, {"frequency_cm-1": 605, "symmetry": "A", "relative_intensity": 45, "raman_active": true, "kinetic_energy": "O 89%", "motion": "stretches Mn–O"}, {"frequency_cm-1": 621, "symmetry": "A", "relative_intensity": 71, "raman_active": true, "kinetic_energy": "O 93%"}, {"frequency_cm-1": 637, "symmetry": "A", "relative_intensity": 69, "raman_active": true, "kinetic_energy": "O 78%, V 16%", "motion": "stretches V–O"}, {"frequency_cm-1": 728, "symmetry": "A", "relative_intensity": 18, "raman_active": true, "kinetic_energy": "O 96%", "motion": "stretches V–O and Mn–O"}]}, "ground_state": {"method": "r²SCAN+U", "program": "dft", "energy_above_hull_meV_per_atom": 96, "magnetic_order": "ferromagnetic"}, "notes_on_the_results": {"notes": ["The second strongest line, at 471 cm⁻¹, is 89% as strong as the strongest, so a small error could make them change places.", "The Born charges, as means over directions and each element's atoms, are 2.17 for Mg, 3.64 for Mn, 6.31 for V and −2.38 for O. A line's dipole needn't follow from the mean Born charges, since their principal values run from 1.58 to 2.59 for Mg, from 2.82 to 4.20 for Mn and from −4.79 to −1.14 for O."]}, "run_times": {"this_property": ["r²SCAN+U finite-difference Γ-point phonons with their ground state (10 atoms, 448 k-points, spin-polarised): 12 min on 16 vCPUs (Intel Xeon).", "r²SCAN+U single point with Berry-phase polarisation, 61 runs (10 atoms, 448 k-points, spin-polarised): 11 to 43 s each on 16 vCPUs, summing to 22 min.", "HSE06 single point (10 atoms, 100 k-points, spin-polarised): 3.3 min on 16 vCPUs (Intel Xeon).", "HSE06 DFPT permittivity and Born charges with their ground state (10 atoms, 100 k-points, further k-points of its own for the field's response, spin-polarised): 8.1 min on 16 vCPUs (Intel Xeon).", "Together these used 12 vCPU-hours."]}}